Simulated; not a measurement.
{"property": "capture of carriers at a defect's level", "host": "monoclinic HfO₂", "formula": "HfO2", "space_group": "P2_1/c", "defect": "Al on a site of Hf next to an interstitial Cu", "symbol": "Al_Hf–Cu_i", "level": "(-1/-2)", "series": ["Capture at the levels of Al_Hf–Cu_i in monoclinic HfO₂", "Capture at the (-1/-2) level of Al_Hf in monoclinic HfO₂, alone and with a neighbouring defect", "Capture at the (-1/-2) level of Cu_i in monoclinic HfO₂, alone and with a neighbouring defect"], "method": "Every value is calculated by DFT, and not measured, in our plane-wave PAW DFT code. Each is under its method's name: the screened hybrid HSE06; DD-r²SCAN, which is r²SCAN with a share of 1/ε∞ = 0.22 of unscreened exact exchange; the middle-range hybrid HISS; or plain r²SCAN, whose gap is too narrow. The cell has 144 sites, on r²SCAN's lattice, with one mean-value k-point and smooth cutoffs centred on 510 eV (HSE06 and HISS) and 540 eV (DD-r²SCAN and r²SCAN). Each charge's start came from a search of many sites, shapes and spins in r²SCAN and HSE06, on an earlier build. HSE06 relaxed those starts. To find two states that a downhill path joins, one charge's structure is then given the other charge and relaxed. Each method relaxed both states at those spins, and followed each along the line through the minima, with closed shells kept unpolarised. Lower electronic states were searched for at both minima's structures, and not at the other points. The points take a looser SCF tolerance than the default, which moved a test's energy by under 0.2 meV. Where the carrier leaves its orbital on the defect, the difference of the two curves is extended as a straight line. Levels have Kumagai and Oba's correction (Phys. Rev. B 89, 195205), and count from that method's own band edges. The ions beyond the cell are added, as a second vibration that a point charge displaces, to the relaxation energies, Huang–Rhys factors, light, barriers and cross-sections. Cross-sections follow Alkauskas, Yan and Van de Walle (Phys. Rev. B 90, 075202), on each method's anharmonic curves. All take HSE06's electron–phonon coupling with the bands within 26 meV of the edge, uncorrected for the cell's charge, and a point charge's Sommerfeld factor at HSE06's harmonic mean mass. That analysis is by our own code. There is no spin–orbit coupling, dispersion term, vibrational entropy or narrowing of the gap by vibrations.", "lab_check": {"result": "This kind missed most of the marks that were set before it was compared with measurements. Only its levels passed. The figures are HSE06's, mostly for Si, Ge and GaN, and no gate oxide or silicon nitride was checked.", "levels": "Passed in HSE06 and DD-r²SCAN, and missed in the other two. 55 of 57 were found, and missed by 0.13 eV on average (10% of the gap), and by up to 0.67. DD-r²SCAN's missed by 0.13, HISS's by 0.18 and r²SCAN's by 0.28. Differences within a host missed by 0.14 eV, which is 90% of their mean size, though those over 0.2 eV had the right sign in 93% of pairs. The only three in oxides (Ga₂O₃ and ZnO) were all about 0.4 eV too shallow (34 to 71% of their depth). HSE06's gaps of GaN and AlN are 8% too narrow, and the other hybrids' 5 to 16% too wide. Oxides' gaps may be further off.", "relaxation_energies": "Missed. 20 were too large by 0.17 eV on average (53% of the measured mean), as an offset and not a factor, and the other hybrids' were larger still. In GaN about 0.07 eV of that comes from how the measured ones are defined. Changes within a host were good to 28%, and those over 0.1 eV had the right sign in 96% of pairs. Ten phonon energies were 37% too low, largely as they leave out the ions beyond the cell.", "light": "Missed. All 16 energies were too low, by 0.45 eV on average (17%; DD-r²SCAN's missed by 12% and HISS's by 11%) and by up to 1.3 in ZnO, though changes over 0.2 eV within a host all had the right sign. Ten widths in GaN were within 11% on average, but their order was unreliable.", "cross_sections": "Missed badly. 30 of 44 got a value. The 16 that release under three times their relaxation energy were off by a median factor of 10, and by up to 10⁵. The other 14 were off by a median factor of about 6,000, and by up to 10¹⁰ or more, nearly all too low, as were all 7 at attractive centres.", "barriers": "Missed. The cross-sections' own had a value for only 11, which missed by 0.02 eV on average, or as much as their size. Of the 16 classical barriers on the curves, 8 were under 0.1 eV, and the rest were 0.12 to 2.3 eV. So a high barrier or a small cross-section here doesn't show that the real capture is slow."}, "known_error": "A random sample, of 69 levels of 25 defects, was repeated in HSE06 in a cell about twice as large, at one k-point. In gaps over 2 eV the levels moved by 0.3% of the gap on average, the relaxation energies by 1.5% of their mean and the barriers by 5% of theirs. In narrower gaps those were 1.3%, 7% and 27%, the last mostly in a few cases. Cross-sections typically moved under twofold, but at worst by over 10⁵ (in Ge). By the later, fuller set of those repeats, about one in nine distances between the minima, and one in seven Huang–Rhys factors, moved by 10% or more. Searching 26 crossings in all coordinates changed their barriers by about 20% of their mean, and lowered 5 by over 0.1 eV. In a small cell, VASP's HSE06 repeated 172 sums of the two relaxation energies to 0.3% of their mean in the wider gaps, and to 0.5% in the narrower. In one more it ended in another electronic state, and was 55% higher. A barrier that rests on an extended curve is rough. Searching 61 defects again, with three times the random moves, found a lower state at 7 of their 183 stable charges (4%).", "definitions": "Q is the mass-weighted distance along the straight line from the higher charge's minimum (x = 0) to the lower's (x = 1). A charge's relaxation energy is its energy at the other's structure above its own minimum. Its phonon energy is from the cell's curvature along Q about that minimum, and its Huang–Rhys factor counts the phonons in its relaxation. A barrier on the curves is the least classical energy at which the two states meet, with the carrier at its band's edge. Tunnelling or a crossing off the line can make a real activation energy far lower, and a repulsive centre's field adds to it. Marcus's is (released − λ)²/4λ, for the mean relaxation energy λ, where the two are within twofold. A capture is inverted if it releases more than the final charge's relaxation energy. Light's energies are vertical ones, between the level and that band's edge. They're given where they lie in the gap and both charges keep the carrier on the defect, and don't show that it glows. A width is at half height, for a Gaussian. It takes one vibration along the line for all those in the cell, and so is narrower than they would give wherever soft and stiff ones both take part. A cross-section is for direct capture by many phonons alone, into one final structure, and is the coefficient over √(3kT/m), with the density-of-states mass. It leaves out capture through excited or hydrogen-like states, other vibrations, Auger capture and light, so a real one can be far larger. The carrier is taken to be in its band, though many oxides trap holes by themselves. A host's atom between the sites, with an empty site beside it, has sometimes just swung aside by about 1 Å, with its bonds whole. A small v is a vacancy.", "notes_with_values_in_HSE06_unless_they_name_another_method": ["In this host HSE06 traps a hole with no defect, about 0.11 eV from its band's edge. So a defect binds one only by as much as its level is deeper than that.", "Some of these results are doubtful; see the notes after them."], "band_gap_eV": {"HSE06": 5.72, "DD-r²SCAN": 6.58, "HISS": 6.58, "r²SCAN": 4.59}, "level_above_valence_band_eV": {"HSE06": 4.89, "DD-r²SCAN": 5.43, "HISS": 5.65, "r²SCAN": 4.04}, "distance_between_the_minima_u½Å": {"HSE06": 2.67, "DD-r²SCAN": 2.7, "HISS": 2.79, "r²SCAN": 2.56}, "longest_move_of_an_atom_Å": {"HSE06": 0.16, "DD-r²SCAN": 0.16, "HISS": 0.18, "r²SCAN": 0.12}, "part_of_each_relaxation_energy_from_ions_beyond_the_cell_eV": 0.28, "states": [{"charge": -1, "net_spin_μB": 1, "structure_in_HSE06": "One Al lies 0.54 Å from a 7-fold site of Hf, with 5 O at 1.84 to 1.99 Å and 1 Cu at 2.52 Å. One Cu lies between the sites, with 3 O at 1.91 to 2.47 Å, 1 Al at 2.52 Å and 3 Hf at 2.60 to 2.83 Å. Those two atoms are 2.52 Å apart.", "relaxation_energy_eV": {"HSE06": 1.0, "DD-r²SCAN": 1.03, "HISS": 1.07, "r²SCAN": 0.93}, "phonon_energy_meV": {"HSE06": 28, "DD-r²SCAN": 28, "HISS": 28, "r²SCAN": 28}, "Huang_Rhys_factor": {"HSE06": 29.0, "DD-r²SCAN": 30.0, "HISS": 31.0, "r²SCAN": 27.0}}, {"charge": -2, "net_spin_μB": 0, "structure_in_HSE06": "One Al lies 0.54 Å from a 7-fold site of Hf, with 5 O at 1.85 to 1.99 Å and 1 Cu at 2.54 Å. One Cu lies between the sites, with 2 O at 1.93 to 2.01 Å, 1 Al at 2.54 Å and 3 Hf at 2.57 to 2.76 Å. Those two atoms are 2.54 Å apart.", "relaxation_energy_eV": {"HSE06": 0.94, "DD-r²SCAN": 0.98, "HISS": 1.02, "r²SCAN": 0.83}, "phonon_energy_meV": {"HSE06": 29, "DD-r²SCAN": 30, "HISS": 30, "r²SCAN": 29}, "Huang_Rhys_factor": {"HSE06": 26.0, "DD-r²SCAN": 27.0, "HISS": 28.0, "r²SCAN": 22.0}}], "electron_capture": {"reaction": "Al_Hf–Cu_i(-1) + e⁻ → Al_Hf–Cu_i(-2)", "centre": "repulsive", "energy_released_eV": {"HSE06": 0.83, "DD-r²SCAN": 1.15, "HISS": 0.93, "r²SCAN": 0.55}, "barrier_on_the_curves_eV": {"HSE06": 0.0, "DD-r²SCAN": 0.01, "HISS": 0.0, "r²SCAN": 0.03}, "Marcus's_barrier_eV": {"HSE06": 0.01, "DD-r²SCAN": 0.01, "HISS": 0.0, "r²SCAN": 0.03}, "emitted_light_eV": {"DD-r²SCAN": 0.18}, "absorbed_light_that_frees_the_carrier_eV": {"HSE06": 1.82, "DD-r²SCAN": 2.19, "HISS": 2.0, "r²SCAN": 1.48}, "direct_multiphonon_cross_section_at_300_K_cm²": {"HSE06": 1.7e-16, "DD-r²SCAN": 1.7e-16, "HISS": 1.9e-16, "r²SCAN": 6.6e-17}, "its_range_among_the_hybrids_in_decades": 0.0, "in_HSE06": {"coupling_eV_per_u½Å": 0.033, "coupling_taken_at": "Al_Hf–Cu_i(-2)", "Sommerfeld_factor_at_300_K": 0.009, "coefficient_at_300_K_cm³_per_s": 1.6e-09, "cross_section_cm²": {"150 K": 5e-17, "450 K": 2.7e-16}, "its_activation_energy_near_300_K_eV": 0.04}}, "hole_capture": {"reaction": "Al_Hf–Cu_i(-2) + h⁺ → Al_Hf–Cu_i(-1)", "centre": "attractive", "energy_released_eV": {"HSE06": 4.89, "DD-r²SCAN": 5.43, "HISS": 5.65, "r²SCAN": 4.04}, "barrier_on_the_curves_eV": {"HSE06": "over 2.5", "DD-r²SCAN": "over 2.5", "HISS": "over 2.5", "r²SCAN": "over 2.5"}, "Marcus's_barrier_eV": {"HSE06": "over 2.5", "DD-r²SCAN": "over 2.5", "HISS": "over 2.5", "r²SCAN": "over 2.5"}, "emitted_light_eV": {"HSE06": 3.89, "DD-r²SCAN": 4.39, "HISS": 4.58, "r²SCAN": 3.1}, "its_width_at_0_K_eV": {"HSE06": 0.5, "DD-r²SCAN": 0.5, "HISS": 0.51, "r²SCAN": 0.49}, "absorbed_light_that_frees_the_carrier_eV": {"DD-r²SCAN": 6.4}, "doubts_on_the_cross_section": "In HSE06 the capture releases over three times its relaxation energy, where one vibration gives far too little, and other routes usually take over. An attractive centre often captures much faster through its hydrogen-like states.", "direct_multiphonon_cross_section_at_300_K_cm²": {"HSE06": "under 1e-24", "DD-r²SCAN": "under 1e-24", "HISS": "under 1e-24", "r²SCAN": "under 1e-24"}, "in_HSE06": {"coupling_eV_per_u½Å": 0.0072, "coupling_taken_at": "Al_Hf–Cu_i(-1)", "Sommerfeld_factor_at_300_K": 30.0}}, "agreement_between_methods": {"the_level_lies": {"in the gap's upper half": "HSE06, DD-r²SCAN, HISS and r²SCAN"}, "the_lower_barrier_on_the_curves_is": {"the electron's": "HSE06, DD-r²SCAN, HISS and r²SCAN"}, "the_electron's_capture_is": {"not inverted": "HSE06, HISS and r²SCAN", "inverted": "DD-r²SCAN"}, "the_hole's_capture_is": {"inverted": "HSE06, DD-r²SCAN, HISS and r²SCAN"}, "range_of_λ_among_the_hybrids_as_percent_of_its_mean": 8}, "atoms_in_HSE06": {"orbital_that_takes_the_carrier": "By Löwdin's projections at x = 0.5 and one k-point, which can make like atoms differ, it has 20% on Hf1 (mostly d), 17% on Hf2 (mostly d), 17% on Cu1 (mostly s), 10% on Hf4 (mostly d) and 6% on O2 (mostly p), and 3% on the half of the atoms that is furthest from the defect.", "bonds_and_near_distances_that_change_most_Å_from_-1_to_-2": ["Hf2–Cu1 2.710 → 2.595", "Hf3–Cu1 2.834 → 2.761", "O13–Hf2 2.181 → 2.253", "O2–Cu1 1.949 → 2.013", "O12–Hf1 2.180 → 2.241", "Hf1–O11 2.233 → 2.293"], "columns": "atom | place at x = 0, in Å from the defect's middle | move to x = 1, in Å | moments at x = 0 and 1, in μB | Bader charges likewise", "nearest_atoms": ["Al1 | 1.07 -0.14 -0.66 | -0.01 0.00 0.00 | 0.00 0.00 | 2.58 2.57", "Cu1 | -1.07 0.14 0.66 | -0.10 0.00 -0.12 | 0.20 0.00 | 0.30 -0.07", "O1 | 2.06 -1.42 -1.53 | 0.02 0.01 0.00 | 0.00 0.00 | -1.50 -1.49", "O2 | -0.53 -1.14 -0.71 | 0.07 -0.07 -0.07 | 0.06 0.00 | -1.43 -1.45", "O3 | 0.24 0.73 -2.12 | 0.00 0.00 -0.01 | 0.00 0.00 | -1.45 -1.45", "O4 | -0.14 1.80 0.44 | 0.02 -0.04 -0.01 | 0.01 0.00 | -1.34 -1.36", "O5 | 2.44 1.14 -1.12 | 0.00 0.01 0.00 | 0.00 0.00 | -1.50 -1.50", "O6 | 1.63 -1.11 0.99 | 0.01 0.01 0.00 | 0.00 0.00 | -1.49 -1.49", "O7 | -3.12 1.28 1.44 | -0.07 0.07 0.03 | 0.06 0.00 | -1.41 -1.40", "O8 | -1.26 -1.87 2.18 | -0.04 -0.07 0.07 | 0.05 0.00 | -1.36 -1.36", "O9 | -0.69 0.83 3.09 | 0.01 0.01 0.01 | 0.01 0.00 | -1.37 -1.37", "Hf1 | -2.44 -0.26 2.83 | 0.02 0.02 -0.08 | 0.19 0.00 | 2.62 2.56", "O10 | -2.57 1.30 -1.20 | 0.01 0.03 -0.04 | 0.01 0.00 | -1.42 -1.42", "Hf2 | -1.96 -2.38 0.25 | 0.01 0.07 0.03 | 0.15 0.00 | 2.65 2.55", "Hf3 | -1.93 2.81 0.21 | 0.00 -0.03 0.01 | 0.01 0.00 | 2.73 2.72", "Hf4 | -4.13 0.16 -0.19 | 0.07 -0.01 0.03 | 0.07 0.00 | 2.73 2.67", "O11 | -3.50 1.28 4.04 | -0.01 0.01 0.01 | 0.00 0.00 | -1.41 -1.41", "O12 | -4.00 -1.40 3.84 | 0.00 0.01 0.00 | 0.00 0.00 | -1.41 -1.41", "O13 | -2.62 -3.87 -1.20 | -0.01 0.00 -0.01 | 0.00 0.00 | -1.41 -1.41"]}, "curves_in_HSE06": {"columns": "x | Q in u½Å | the cell's energy in eV above its own minimum, of Al_Hf–Cu_i(-1) | of Al_Hf–Cu_i(-2). Brackets mark a point that the curve leaves out, as one charge's electrons are changing their state there or before it, and a dash one that wasn't obtained.", "points": ["-3.62 | -9.65 | (5.282) | –", "-1.69 | -4.51 | (1.019) | –", "-0.98 | -2.62 | 0.551 | (1.742)", "-0.45 | -1.20 | 0.130 | (1.215)", "0.00 | 0.00 | 0.000 | 0.653", "0.25 | 0.67 | 0.043 | 0.383", "0.50 | 1.33 | 0.174 | 0.176", "0.75 | 2.00 | 0.397 | 0.045", "1.00 | 2.67 | 0.713 | 0.000", "1.44 | 3.85 | 1.513 | 0.150", "1.88 | 5.02 | 2.608 | 0.609", "2.33 | 6.20 | 4.026 | 1.407", "2.79 | 7.43 | 5.832 | 2.606"]}, "host_crystal": {"primitive_cell_Å": ["5.1136 0.0000 -0.0068", "0.0000 5.1816 0.0000", "-0.8647 0.0000 5.2237"], "supercell_matrix": [[-1, 2, -1], [1, 2, 1], [2, -1, -1]], "nearest_image_Å": 12.4, "means_over_directions_in_r²SCAN": {"optical_permittivity": 4.55, "static_permittivity": 17.6, "mean_longitudinal_optical_phonon_meV": 83}, "masses_of_one_band_and_valley_in_HSE06": {"electron": {"density_of_states": 1.6, "harmonic_mean": 1.3}, "hole": {"density_of_states": 3.1, "harmonic_mean": 2.7}}}, "notes_on_the_results": {"notes_with_values_in_HSE06_unless_they_name_another_method": ["Al_Hf–Cu_i(-1) is never the lowest charge (a negative U), by at least 0.38 eV: 0 and -2 are equal at 5.28 eV from the valence band's edge."]}, "run_times": ["HSE06 relaxation and search for lower electronic states in our DFT code, 3 runs (145 atoms): 35 to 41 s each on one H100.", "HSE06 in our DFT code: both charges' relaxations, the points of both curves, and the searches for lower electronic states (145 atoms): 293 s on one H100.", "HSE06 relaxation of the perfect supercell, and band edges in the primitive cell, in our DFT code (144 atoms): 19 s on one H200.", "HSE06 electron–phonon couplings with the band edges in our DFT code (145 atoms): 181 s on one H100.", "DD-r²SCAN in our DFT code: both charges' relaxations, the points of both curves, and the searches for lower electronic states (145 atoms): 402 s on one H100.", "DD-r²SCAN relaxation of the perfect supercell, and band edges in the primitive cell, in our DFT code (144 atoms): 17 s on one H200.", "HISS in our DFT code: both charges' relaxations, the points of both curves, and the searches for lower electronic states (145 atoms): 318 s on one H100.", "HISS relaxation of the perfect supercell, and band edges in the primitive cell, in our DFT code (144 atoms): 49 s on one H200.", "r²SCAN in our DFT code: both charges' relaxations, the points of both curves, and the searches for lower electronic states (145 atoms): 1,534 s on 32 vCPUs (AMD EPYC 9755).", "r²SCAN relaxation of the perfect supercell, and band edges in the primitive cell, in our DFT code (144 atoms): 20 s on 32 vCPUs (AMD EPYC)."]}